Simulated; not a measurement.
{"formula": "GeAs4S8", "space_group": "F-43m", "property": "band gap", "method": {"name": "HSE06, without phonons or spin–orbit coupling, but for the values that name the coupling", "program": "dft"}, "values": {"band_gap_eV": 1.46, "gap_type": "indirect", "valence_top_at": "X", "conduction_bottom_at": "L", "least_direct_gap_eV": 2.07, "least_direct_gap_at": "L", "band_gap_with_spin_orbit_eV": 1.45}, "structure": {"cell": {"a": 10.576}, "sites": [["Ge", "4a", 0, 0, 0], ["As", "16e", 0.3857, 0.3857, 0.3857], ["S", "16e", 0.1213, 0.1213, 0.1213], ["S", "16e", 0.615, 0.615, 0.615]], "relaxed_in": "r²SCAN", "starting_structure": "a calculated one from the Open Quantum Materials Database"}, "ground_state": {"method": "r²SCAN", "program": "dft", "energy_above_hull_meV_per_atom": 93, "band_gap_eV": 1.03, "magnetic_order": "none"}, "notes_on_the_results": {"notes": ["The gap with spin–orbit coupling is HSE06's, less the 0.01 eV that the coupling takes from the gap in r²SCAN on this structure."]}, "run_times": {"this_property": ["HSE06 single point (13 atoms, 4×4×4 k-mesh): 15 s on 16 vCPUs (AMD EPYC).", "r²SCAN+SOC single point with band energies (13 atoms, 3×3×3 k-mesh, with a search for the band edges over many further k-points): 22 s on 16 vCPUs (AMD EPYC).", "Together these used 9.9 vCPU-minutes.", "Of these, the runs added for a study of the band edges with spin–orbit coupling (methods run: r²SCAN+SOC) used 5.9 vCPU-minutes.", "A calculation may also rest on runs that weren't added for it."]}}